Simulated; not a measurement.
{"formula": "Nb2Ir2GaSb", "space_group": "I-42d", "property": "point defect", "of": {"defect": "Te on Sb's site"}, "method": {"name": "HSE06 supercell at one k-point, with the atoms held where r²SCAN left them after a search in PBEsol, and corrected for its size", "program": "VASP 6.6.1, with our DFT code for the band gap and the permittivities, and pydefect 0.10.1 for the correction"}, "notes": ["Only the nearest neighbours are listed, so longer bonds may be left out.", "A shallow level's depth isn't the hybrid's own, since the model takes its mass and permittivity from the study in r²SCAN.", "The remaining notes are on the crystal's structure and ground state.", "In an intermetallic compound, boride, carbide or silicide of a transition metal, the gap in r²SCAN can be too wide as well as too narrow."], "caution": "Some of these results are doubtful; see the notes after them.", "structure": {"cell": {"a": 6.107, "c": 12.198}, "sites": [["Nb", "8c", 0, 0, 0.2445], ["Ir", "8d", 0.2458, 0.25, 0.125], ["Ga", "4a", 0, 0, 0], ["Sb", "4b", 0, 0, 0.5]], "relaxed_in": "r²SCAN", "starting_structure": "a calculated one from the Open Quantum Materials Database"}, "values": {"host_band_gap_eV": 0.97, "stable_charges": [1, 0], "further_charges_may_be_stable": true, "transition_levels": [{"charges": "+1/0", "above_valence_band_eV": 0.97, "below_conduction_band_eV": 0.0, "kind": "shallow donor"}]}, "ground_state": {"method": "r²SCAN", "program": "our DFT code", "energy_above_hull_meV_per_atom": 0, "magnetic_order": "none"}, "notes_on_the_results": {"notes": ["Charges from +1 to −1 were calculated, in a supercell of 60 atoms whose images lie 11.4 Å apart. There, at one mean-value k-point, away from Γ, VASP relaxed ten defect structures with PBEsol, and then, with r²SCAN, the best at each charge that the defect held. A relaxation stops, often at its first step in the second functional, once it is predicted to gain under 4 meV more in the first or 8 meV in the second, and that gain is counted. One that runs out of steps may have up to 50 meV left. The size correction (after Kumagai and Oba) uses a static permittivity of 28, from our DFT code's perturbation theory with r²SCAN. That functional gives this crystal a direct gap of only 0.55 eV, so the permittivity is a rough one, from a coarse k-mesh that avoids the points of high symmetry.", "VASP then ran HSE06 on two of the defect's structures and on the perfect cell, with the atoms held. Those are the states that were stable in r²SCAN or might become so, and the hybrid hasn't tested any other charge. The valence-band top is the perfect cell's highest level, moved by r²SCAN's step from its k-point to the true top, and the gap of 1.0 eV is HSE06's by our DFT code. These values leave out spin–orbit coupling, which narrows the ground state's gap by 0.02 eV.", "As the Fermi level rises through the gap, the defect's charge goes from +1 to 0. (+1/0) is shallow: no deeper state of its electron was found, and a hydrogen-like model with a calculated band mass of 0.29 free-electron masses binds it by under 0.01 eV. No negative state was found to be stable in the gap.", "Counting from the valence-band top, the study from r²SCAN's energies, in the same gap, has (+1/0) shallow, under 0.01 eV from the conduction-band bottom by a hydrogen-like model.", "At a charge of +1, it has 4 Ir at 2.65 Å and 6 Nb at 3.07 to 3.13 Å, where Sb had 4 Ir at 2.66 Å and 6 Nb at 3.05 to 3.12 Å.", "In HSE06 some of the charge is in a band at a charge of 0, so that state is left out.", "This method can miss carriers that trap themselves on low-spin Co in its oxides, so it may miss one on Ir here, and a shallow level may in truth be deep. At a charge of −1 the extra electrons spread widely from each of the search's usual starting structures that settled in PBEsol, whose conduction band lies too low. So four distorted starting structures were relaxed again at a k-point where that band lies 0.35 eV higher. None gave a settled structure with those electrons localised in the gap. A DX centre isn't ruled out.", "These further numbers aren't settled. A state at a charge of 0 isn't counted, since some of the charge is in a band. If it is counted, then by HSE06's own states, at +1 and 0, (+1/0) lies 0.09 eV inside the conduction band. The energy of so spread an electron depends on the cell. At its one k-point, the perfect crystal's lowest empty level lies 0.31 eV above the conduction-band bottom, and the electron gains up to 0.12 eV by exchange with itself."], "on_the_method": {"known_error": "Twenty donors' levels were 0.13 eV from measured ones on average, but the eight deeper than 0.1 eV were 0.3 off and the worst 1.2."}}, "run_times": {"this_property": ["Our DFT code, r²SCAN single point (12 atoms, 36 k-points): 15 s on 4 vCPUs (Intel Xeon).", "Our DFT code, HSE06 single point with band energies (12 atoms, 75 k-points, bands at 4 k-points): 89 s on 16 vCPUs (AMD EPYC).", "Our DFT code, r²SCAN single point with band energies (12 atoms, 75 k-points, bands at 4 k-points): 15 s on 4 vCPUs (Intel Xeon).", "Our DFT code, r²SCAN DFPT permittivity and Born charges with their ground state (12 atoms, 32 k-points): 17 min on 4 vCPUs (Intel Xeon).", "Our DFT code, r²SCAN DFPT Γ-point phonons with their ground state (12 atoms, 32 k-points): 15 min on 16 vCPUs (Intel Xeon).", "pydefect, finite-size charge corrections, 10 runs: 2 s each on 4 vCPUs (AMD EPYC), summing to 20 s.", "Its runs, timed or not, include those on the perfect crystal, and the semilocal search for the defect's structures."]}}